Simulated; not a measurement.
{"formula": "Sr3UO6", "space_group": "P2_1/c", "property": "dielectric response", "method": {"name": "r²SCAN perturbation theory, at 0 K", "program": "dft", "known_error": "In our tests against measurements, in r²SCAN, electronic permittivities under 5, in transition metals' compounds, were typically 10% off (4 crystals), and static ones under 20 were 4% off (85, mostly measured at room temperature), but no tested crystal had Pa or a heavier actinide."}, "notes": ["The indices and the reflectance, at normal incidence, hold well below the gap and above the vibrations, and the polarisability is by Clausius and Mossotti's relation. A single permittivity is a mean over directions, and the single index and the reflectance follow from the mean electronic permittivity. The principal indices are listed lowest first, and the birefringence is their spread.", "Tensors have x along a and y in the plane of a and b, and a Born tensor is that of the atom at its site's listed position, with a row for each direction of the field. An element's sites are numbered in the structure's order.", "The listed frequencies are harmonic, at Γ and transverse, with each degenerate set given once. Stability away from Γ wasn't calculated.", "The values leave out spin–orbit coupling.", "The remaining notes are on the crystal's structure and ground state.", "A real form can lie above another if it is made at high pressure or temperature. DFT can also misrank two forms, as r²SCAN puts rutile above anatase, and hcp Co above bcc.", "Where empty 5f levels set the gap, that in r²SCAN can be far narrower than a hybrid functional's, and we haven't tested it against measurement.", "With spin–orbit coupling a gap in r²SCAN is usually too narrow, so it needn't be nearer the real one than the gap without."], "caution": "The crystal's structure or ground state is in some doubt; see the notes after the results.", "values": {"static_permittivity": 15.0, "electronic_permittivity": 3.74, "ionic_permittivity": 11.3, "refractive_index": 1.93, "principal_refractive_indices": [1.917, 1.934, 1.949], "birefringence": 0.032, "reflectance_below_the_gap": 0.101, "electronic_polarisability_Å3_per_formula_unit": 18.4, "static_permittivity_tensor": [[13.4, 0, -1.7], [0, 12.7, 0], [-1.7, 0, 19.0]], "electronic_permittivity_tensor": [[3.79, 0, 0.03], [0, 3.74, 0], [0.03, 0, 3.69]], "born_charges_e": [{"site": "Sr1", "mean": 2.86, "tensor": [[2.8, 0.22, -0.32], [-0.14, 2.99, 0.11], [0.26, 0.22, 2.8]]}, {"site": "Sr2", "mean": 2.48, "tensor": [[2.57, 0.1, 0.16], [0.22, 2.51, 0.04], [-0.06, 0.22, 2.35]]}, {"site": "U", "mean": 5.24, "tensor": [[5.42, 0.14, 0.22], [0.07, 5.09, -0.16], [0.01, -0.08, 5.21]]}, {"site": "O1", "mean": -2.16, "tensor": [[-2.88, 0.98, -0.35], [0.99, -2.12, 0.19], [-0.37, 0.14, -1.49]]}, {"site": "O2", "mean": -2.19, "tensor": [[-2.03, -0.91, -0.38], [-0.9, -2.96, -0.64], [-0.34, -0.62, -1.57]]}, {"site": "O3", "mean": -2.18, "tensor": [[-1.77, 0.05, 0.62], [0.07, -1.46, 0.44], [0.63, 0.37, -3.3]]}], "infrared_active_frequencies_cm-1": [61, 69, 94, 101, 103, 114, 121, 139, 142, 149, 150, 170, 174, 187, 200, 210, 236, 239, 245, 273, 292, 305, 320, 336, 345, 353, 365, 479, 483, 488, 525, 533, 554], "permittivity_that_each_adds": [0.38, 2.46, 0.04, 0.06, 0.05, 1.19, 0.05, 0.32, 1.19, 0.36, 0.55, 0.42, 0.35, 0.08, 0.15, 0.01, 0.05, 0.05, 0.06, 0.19, 0.02, 0.24, 0.34, 0.52, 0.06, 0.01, 0.03, 0.53, 0.63, 0.44, 0.13, 0.34, 0.0], "other_optical_frequencies_cm-1": [77, 92, 101, 120, 124, 146, 152, 184, 202, 206, 241, 255, 316, 322, 357, 362, 363, 396, 413, 432, 452, 546, 710, 710], "highest_polar_longitudinal_frequency_cm-1": 660}, "structure": {"cell": {"a": 6.007, "b": 6.238, "c": 10.477, "beta": 124.59}, "sites": [["Sr", "2a", 0, 0, 0], ["Sr", "4e", 0.2288, 0.0508, 0.744], ["U", "2d", 0.5, 0, 0.5], ["O", "4e", 0.1671, 0.1768, 0.4487], ["O", "4e", 0.2505, 0.7264, 0.4243], ["O", "4e", 0.3935, 0.061, 0.2749]], "relaxed_in": "r²SCAN", "starting_structure": "a measured one from the Crystallography Open Database"}, "ground_state": {"method": "r²SCAN", "program": "dft", "energy_above_hull_meV_per_atom": 6, "magnetic_order": "none"}, "notes_on_the_results": {"notes": ["Of the 11.3 that the ions add to the mean permittivity, 2.46 comes from the vibration at 69 cm⁻¹ (kinetic energy 48% U, 30% O and 21% Sr), 1.19 from that at 142 cm⁻¹ (57% Sr, 22% U and 21% O) and 1.19 from that at 114 cm⁻¹ (59% Sr, 27% U and 14% O). The lowest vibration that adds 0.1 or more is at 61 cm⁻¹ (50% U, 29% Sr and 22% O), and adds 0.38. The polar vibrations' mean frequency, weighted by what each adds and taken over inverse squares, is 112 cm⁻¹.", "The lowest optical vibration's kinetic energy is 50% U, 29% Sr and 22% O, and the highest one's 100% O.", "The structure's symmetry forbids piezoelectricity.", "The remaining notes are on the crystal's structure and ground state.", "The crystal lies 6 meV per atom above another structure of this formula, one built by analogy with a form of Ca₃UO₆, in space group R-3."]}, "run_times": {"this_property": ["r²SCAN DFPT Γ-point phonons, permittivity and Born charges with their ground state (20 atoms, 60 k-points, 96-point k-mesh for the field's response in a reduced basis): 9.0 min on 16 vCPUs (AMD EPYC)."]}}